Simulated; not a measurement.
{"formula": "BiAuCl6", "space_group": "P-1", "property": "Bader charges", "method": {"name": "r²SCAN+rVV10, with Bader's analysis of the density", "program": "our DFT code", "known_error": "In our tests on over 100 crystals, our DFT code's and VASP's mean charges of an element differed by 0.01 e in the median, and by about 0.3 e at most, in perchlorates, where our DFT code's match a calculation with all the electrons."}, "notes": ["Sites are numbered by element in the order of the structure's list, and are given only where an element's atoms differ by 0.05 e or more.", "A Bader charge is not an oxidation state: in a salt it's usually smaller, and in an alloy it also counts how the atoms share the space.", "Our own script averages the atoms' charges, and gives any maximum of the density on a bond between two like atoms of a non-metal or metalloid to those atoms.", "The values leave out spin–orbit coupling.", "The remaining notes are on the crystal's structure and ground state.", "In our tests on compounds of Rh, Ir, Pd, Pt or Au with oxygen or a halogen, the gap in r²SCAN+rVV10 was typically 30 to 50% narrower than HSE06's, which may itself be too wide."], "structure": {"cell": {"a": 6.869, "b": 10.105, "c": 13.688, "alpha": 105.51, "beta": 94.56, "gamma": 109.81}, "sites": [["Bi", "2i", 0.0259, 0.6866, 0.1297], ["Bi", "2i", 0.4069, 0.0737, 0.3791], ["Au", "1a", 0, 0, 0], ["Au", "1h", 0.5, 0.5, 0.5], ["Au", "2i", 0.2987, 0.6358, 0.7672], ["Cl", "2i", 0.0114, 0.942, 0.2754], ["Cl", "2i", 0.0472, 0.4661, 0.2176], ["Cl", "2i", 0.2249, 0.2857, 0.4896], ["Cl", "2i", 0.2427, 0.9522, 0.5146], ["Cl", "2i", 0.246, 0.9024, 0.0342], ["Cl", "2i", 0.2575, 0.1995, 0.9767], ["Cl", "2i", 0.2503, 0.8445, 0.7537], ["Cl", "2i", 0.2688, 0.5657, 0.0206], ["Cl", "2i", 0.2714, 0.6209, 0.4983], ["Cl", "2i", 0.342, 0.4218, 0.7739], ["Cl", "2i", 0.3564, 0.2619, 0.2473], ["Cl", "2i", 0.4086, 0.8145, 0.261]], "relaxed_in": "r²SCAN+rVV10", "starting_structure": "a measured one from the Crystallography Open Database"}, "values": {"mean_charges_e": {"Bi": 1.77, "Au": 0.85, "Cl": -0.44}, "charges_of_unlike_sites_e": {"Cl1": -0.58, "Cl2": -0.36, "Cl3": -0.37, "Cl4": -0.56, "Cl5": -0.37, "Cl6": -0.37, "Cl7": -0.37, "Cl8": -0.58, "Cl9": -0.38, "Cl10": -0.37, "Cl11": -0.38, "Cl12": -0.56}, "mean_basin_volumes_Å3": {"Bi": 19.4, "Au": 20.9, "Cl": 28.4}}, "ground_state": {"method": "r²SCAN+rVV10", "program": "our DFT code", "energy_above_hull_meV_per_atom": 0, "magnetic_order": "none"}, "run_times": {"this_property": ["Our DFT code, r²SCAN+rVV10 single point with Bader charges (32 atoms, 60 k-points): 49 s on 16 vCPUs (AMD EPYC)."]}}